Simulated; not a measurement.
{"formula": "Rh3Si2", "space_group": "P-3m1", "property": "electric field gradients and quadrupole couplings", "method": {"name": "r²SCAN", "program": "dft", "known_error": "In our tests on 74 crystals, 83 quadrupole couplings of various elements lay typically 10% from the measured ones, and within 25% four times in five, though small ones can be far off."}, "notes": ["The gradients are for atoms at rest. Vzz is the tensor's principal value of largest size. A site's number counts its element's sites in the structure's order."], "caution": "Some of these results are doubtful; see the notes after them.", "structure": {"cell": {"a": 3.97, "c": 5.048}, "sites": [["Rh", "1a", 0, 0, 0], ["Rh", "2d", "1/3", "2/3", 0.3261], ["Si", "2d", "1/3", "2/3", 0.8015]], "relaxed_in": "r²SCAN", "starting_structure": "a calculated one from the Materials Project"}, "values": {"sites": {"Rh1": {"Vzz_1e21_V_per_m2": -4.16, "asymmetry": 0.0, "Vzz_axis": "along c"}, "Rh2": {"Vzz_1e21_V_per_m2": 1.0, "asymmetry": 0.0, "Vzz_axis": "along c (towards a neighbouring Si)"}, "Si": {"Vzz_1e21_V_per_m2": 1.97, "asymmetry": 0.0}}}, "ground_state": {"method": "r²SCAN", "program": "dft", "energy_above_hull_meV_per_atom": 0, "magnetic_order": "none"}, "notes_on_the_results": {"notes": ["By Löwdin's projections, Rh1's d orbitals hold 8.43 electrons, and dxy + dx²−y² − (dxz + dyz)/2 − dz² is −0.15, with z along the axis of Vzz; Rh2's d orbitals hold 8.40 electrons, and dxy + dx²−y² − (dxz + dyz)/2 − dz² is +0.05, with z along the axis of Vzz. These counts move charge from anions to cations, so they compare only between sites with like neighbours, and to about 0.03 electron. A positive imbalance makes Vzz more positive, but uneven p orbitals, which aren't counted, often outweigh it.", "At Si, a coarser mesh of k-points may change the gradient by up to a quarter, or by 0.04 × 10²¹ V/m² where it is small."]}, "run_times": {"this_property": ["r²SCAN single point with electric field gradients (5 atoms, 6,174 k-points): 9 s on 16 vCPUs (AMD EPYC).", "r²SCAN single point with electric field gradients (5 atoms, 3,328 k-points): 17 s on 4 vCPUs (AMD EPYC).", "r²SCAN single point (5 atoms, 1,470 k-points): 17 s on 4 vCPUs (AMD EPYC).", "Together these used 4.7 vCPU-minutes."]}}